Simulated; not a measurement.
{"material": "amorphous SiO₂/largely crystalline HfO₂ with an oxide layer of 75% Nb and 25% Sr", "family": "dipole layers between amorphous silica and largely crystalline hafnia", "design": {"dopant": "Sr", "codopant": "Nb", "share": 75}, "added_cations_1e14_per_cm2": {"Nb": 5.44, "Sr": 1.81}, "method": "Learned potentials made this structure. NEP89 quenched the two films, and PET-MAD relaxed them, and then, with every mass set to 25 u, melted the middle of the stack at 5000 K, held it at 3200 K for 4.5 ps, cooled it to 1400 K in 9 ps and then to 100 K, and relaxed it. r²SCAN at 500 eV (PAW, Γ point, dipole correction) then relaxed it for up to 12 steps, towards 0.12 eV/Å. Atoms tagged 0 stayed where the potentials put them, and those tagged 2 moved as one body. The undoped stacks' and crystalline oxides' values were calculated beforehand in the DFT code, with the same PAW files. A threshold shift is the vacuum step of a blank, which is the same stack with a layer of HfO₂, less this stack's.", "check_against_measurements": "This method missed its check: for six elements, differences between mean shifts were 0.32 V off, where 0.25 was allowed and predicting no change gives 0.44. That supports a large change's direction, and not its size. The other quantities are unchecked. No measured shift was compared for Nb. Measured with Sr alone, in other stacks: the most negative of five caps of unknown dose (Kirsch et al., Applied Physics Letters, 2008), whose shifts were 0.25 to 0.6 V in size (Sivasubramani et al., VLSI Symposium 2007).", "limits": "There is no silicon channel, gate metal or fixed charge, and the layer was put at the interface by hand. The potentials have no explicit long-range electrostatics. PET-MAD's energies favour large dipoles more than r²SCAN's do, so it probably exaggerates differences between layers. The slab's free faces can set its gap. The melt's height is fixed by an assumed volume for each oxide, which the added thickness mostly repeats.", "note": "This is one small glass. Its step scatters from glass to glass by 0.6 to 1.2 V, depending on the layer, so only the mean of many is a prediction. A state's shares are as the DFT code divides it among the atoms, and another division would give other shares.", "zero_of_the_shifts": "The blank only adds HfO₂ to HfO₂, which should shift nothing, yet its vacuum step lies 0.26 ± 0.05 V from that of the stack with no layer, for an unknown cause. So the zero of these shifts is unsure by about that much, and those from the blank were mostly more negative than the measured ones.", "threshold_shift_of_all_cells_V": {"mean": -0.516, "standard_error": 0.071, "cells": 128, "mean_from_the_stack_with_no_layer": -0.252}, "r2SCAN": {"vacuum_step_hafnia_less_silica_eV": -0.518, "slab_gap_eV": 2.549, "highest_filled_state_shares": {"O": 0.95, "Si": 0.0, "Hf": 0.05, "Nb": 0.0, "Sr": 0.0}, "lowest_empty_state_shares": {"O": 0.33, "Si": 0.01, "Hf": 0.02, "Nb": 0.64, "Sr": 0.0}, "threshold_shift_V": -1.339, "largest_force_left_eV_per_angstrom": 0.09, "dopants": {"Nb": {"effective_coordination_number": 4.43, "oxygen_bond_angstrom": 1.902, "share_of_its_oxygens_on_Si": 0.27, "share_of_its_oxygens_on_Hf": 0.62}, "Sr": {"effective_coordination_number": 3.99, "oxygen_bond_angstrom": 2.427, "share_of_its_oxygens_on_Si": 0.25, "share_of_its_oxygens_on_Hf": 0.62}}, "Si_O_Si_bridges": 44, "oxygens_on_one_Si": 8, "O_O_bonds": 0}, "structure_from_the_learned_potentials": {"cell_angstrom": [10.5, 10.5, 30.0], "elements": "O O Si O Si O O O O O Si Si O O O O O O O Si O O Si O O O O O Si O O O O Si O Si O Si O O Si O O O Si O O O Si O Si Si Si Si Si O O O O O O O O O Si Si Si Si O Si O Si Hf O O O Hf Hf O O O O O O Hf Hf O O O O O O O O O O O O O O O Hf Hf O O Hf Hf O O Hf Hf O O O Hf O O Hf Hf Hf O Hf O O O O O Hf O O Hf Hf O Hf O O O O Hf Hf O O Hf Hf O Nb O O O O O Nb O Sr O O O O Nb O Sr O O O O Nb Nb O Nb", "tags": "0001001101111000001110110011010100000101011001001011111111001111100000001122122121212221211112212222221121111222212211221121211222112111121211121111111111111111111111111", "positions_angstrom": [[3.497, 2.172, 6.443], [4.709, 10.22, 8.77], [0.591, 2.062, 8.805], [7.294, 2.461, 9.58], [2.102, 1.363, 6.453], [1.678, 7.81, 5.345], [0.562, 1.853, 10.4], [4.228, 3.364, 12.134], [9.574, 1.588, 8.461], [8.644, 0.322, 10.574], [7.289, 4.053, 9.824], [10.134, 4.769, 11.109], [6.384, 4.512, 11.141], [1.025, 2.388, 5.788], [9.637, 4.157, 6.536], [4.038, 8.484, 5.997], [7.383, 0.137, 8.412], [5.687, 0.768, 6.603], [4.853, 7.768, 10.996], [4.813, 4.775, 11.574], [10.051, 6.337, 10.66], [10.448, 8.305, 9.078], [4.38, 1.137, 9.746], [8.856, 4.261, 10.179], [1.365, 6.654, 7.726], [8.922, 6.267, 8.157], [8.123, 8.108, 10.081], [2.355, 7.67, 9.985], [2.509, 8.99, 6.103], [7.14, 9.582, 12.189], [2.26, 10.498, 5.578], [2.998, 1.842, 10.416], [4.19, 7.248, 8.374], [8.236, 1.189, 9.28], [9.948, 6.637, 5.81], [6.011, 10.142, 7.744], [7.526, 5.428, 6.116], [3.852, 7.031, 9.922], [5.747, 3.474, 6.518], [5.832, 8.007, 13.704], [4.978, 2.168, 7.058], [8.328, 8.374, 14.249], [9.797, 4.43, 12.653], [4.911, 2.234, 8.701], [9.001, 5.64, 6.665], [6.641, 10.317, 14.835], [5.216, 6.1, 6.478], [1.629, 1.094, 8.002], [1.72, 2.664, 11.191], [0.963, 3.523, 8.165], [4.703, 7.555, 12.613], [9.343, 7.185, 9.459], [2.874, 9.892, 13.522], [4.75, 1.812, 12.492], [7.012, 9.159, 13.744], [3.958, 5.442, 10.354], [4.77, 5.906, 12.782], [1.582, 2.62, 12.801], [6.573, 4.87, 8.571], [2.074, 9.091, 7.656], [3.407, 8.443, 12.979], [5.29, 1.118, 11.105], [6.394, 10.247, 18.671], [0.414, 8.166, 14.959], [8.369, 9.345, 11.137], [6.244, 4.941, 6.964], [4.938, 7.596, 7.006], [1.471, 7.997, 8.651], [6.199, 8.6, 7.278], [1.042, 6.544, 6.127], [1.518, 5.007, 5.843], [0.704, 3.779, 6.563], [9.81, 9.174, 20.562], [2.863, 2.27, 18.288], [6.343, 6.556, 22.839], [9.843, 4.033, 22.65], [7.791, 0.927, 19.413], [8.092, 5.44, 23.132], [8.088, 9.32, 24.585], [8.176, 10.424, 21.022], [6.343, 4.031, 22.648], [6.432, 6.83, 18.378], [2.842, 6.555, 22.841], [1.09, 10.466, 20.929], [4.592, 5.441, 23.131], [1.091, 0.193, 23.117], [8.095, 6.881, 24.652], [9.722, 0.109, 18.991], [9.842, 1.312, 22.831], [8.872, 9.472, 16.831], [9.896, 3.106, 15.284], [1.916, 7.716, 17.217], [0.95, 2.59, 20.391], [4.59, 9.32, 24.589], [4.592, 6.88, 24.655], [0.775, 5.389, 20.977], [6.339, 9.284, 22.636], [4.59, 4.067, 24.6], [9.842, 6.558, 22.83], [4.59, 1.625, 24.646], [9.842, 9.287, 22.634], [6.343, 8.03, 24.222], [0.17, 6.596, 16.255], [7.924, 1.549, 17.003], [2.842, 9.281, 22.635], [6.627, 3.772, 20.462], [8.744, 3.691, 17.118], [1.233, 5.182, 17.191], [9.953, 7.116, 18.104], [1.091, 5.441, 23.13], [9.842, 8.028, 24.216], [1.093, 4.067, 24.602], [1.092, 1.624, 24.648], [5.103, 1.676, 16.666], [2.842, 8.03, 24.222], [2.841, 1.308, 22.83], [8.342, 2.569, 20.502], [4.626, 0.665, 18.827], [9.842, 2.774, 24.229], [6.342, 2.773, 24.228], [5.915, 2.076, 19.607], [1.055, 1.224, 19.065], [8.091, 4.066, 24.604], [7.34, 4.259, 18.532], [2.84, 4.031, 22.646], [5.127, 5.118, 20.596], [2.757, 5.083, 19.061], [4.59, 0.192, 23.116], [1.087, 6.88, 24.652], [6.342, 1.308, 22.833], [9.981, 3.8, 20.642], [4.628, 6.057, 18.974], [8.092, 1.625, 24.65], [2.765, 9.12, 20.578], [1.022, 8.01, 20.169], [3.697, 7.619, 19.682], [5.832, 2.088, 13.658], [1.09, 9.319, 24.588], [1.061, 6.206, 19.202], [8.092, 0.194, 23.116], [8.542, 7.754, 20.273], [10.168, 2.287, 17.83], [8.26, 6.26, 19.068], [2.842, 2.774, 24.226], [8.914, 5.551, 16.234], [2.529, 9.409, 16.928], [4.329, 9.553, 17.358], [9.831, 4.778, 18.869], [7.188, 3.504, 15.595], [1.175, 4.211, 10.829], [4.282, 0.018, 20.711], [10.178, 9.335, 13.786], [4.4, 4.814, 17.208], [6.566, 8.7, 16.882], [9.64, 0.412, 14.674], [1.331, 10.035, 13.097], [2.234, 3.396, 15.558], [1.038, 0.224, 16.91], [6.419, 1.782, 15.498], [2.936, 9.761, 15.125], [7.939, 5.238, 13.987], [2.548, 10.249, 18.828], [0.771, 5.507, 14.561], [8.116, 5.184, 20.916], [3.705, 0.706, 13.072], [9.639, 0.533, 16.621], [0.812, 3.7, 14.292], [9.658, 8.91, 12.017], [2.796, 3.96, 17.369]]}, "structure_after_r2SCAN": {"cell_angstrom": [10.5, 10.5, 30.0], "elements": "O O Si O Si O O O O O Si Si O O O O O O O Si O O Si O O O O O Si O O O O Si O Si O Si O O Si O O O Si O O O Si O Si Si Si Si Si O O O O O O O O O Si Si Si Si O Si O Si Hf O O O Hf Hf O O O O O O Hf Hf O O O O O O O O O O O O O O O Hf Hf O O Hf Hf O O Hf Hf O O O Hf O O Hf Hf Hf O Hf O O O O O Hf O O Hf Hf O Hf O O O O Hf Hf O O Hf Hf O Nb O O O O O Nb O Sr O O O O Nb O Sr O O O O Nb Nb O Nb", "tags": "0001001101111000001110110011010100000101011001001011111111001111100000001122122121212221211112212222221121111222212211221121211222112111121211121111111111111111111111111", "positions_angstrom": [[3.497, 2.172, 6.443], [4.709, 10.22, 8.77], [0.591, 2.062, 8.805], [7.305, 2.467, 9.569], [2.102, 1.363, 6.453], [1.678, 7.81, 5.345], [0.595, 1.792, 10.387], [4.361, 3.29, 12.121], [9.574, 1.588, 8.461], [8.656, 0.309, 10.556], [7.33, 4.059, 9.807], [10.21, 4.714, 11.073], [6.442, 4.524, 11.124], [1.025, 2.388, 5.788], [9.637, 4.157, 6.536], [4.038, 8.484, 5.997], [7.383, 0.137, 8.412], [5.687, 0.768, 6.603], [4.922, 7.678, 10.956], [4.859, 4.725, 11.546], [10.14, 6.283, 10.613], [10.448, 8.305, 9.078], [4.425, 1.113, 9.74], [8.905, 4.235, 10.15], [1.365, 6.654, 7.726], [8.922, 6.267, 8.157], [8.157, 8.051, 10.1], [2.369, 7.64, 9.978], [2.509, 8.99, 6.103], [7.236, 9.51, 12.172], [2.26, 10.498, 5.578], [3.045, 1.776, 10.398], [4.19, 7.248, 8.374], [8.236, 1.189, 9.28], [9.948, 6.637, 5.81], [6.011, 10.142, 7.744], [7.526, 5.428, 6.116], [3.863, 6.978, 9.915], [5.747, 3.474, 6.518], [5.996, 7.845, 13.634], [4.978, 2.168, 7.058], [8.506, 8.214, 14.144], [9.902, 4.357, 12.608], [4.911, 2.234, 8.701], [9.001, 5.64, 6.665], [6.82, 10.14, 14.801], [5.216, 6.1, 6.478], [1.629, 1.094, 8.002], [1.78, 2.589, 11.144], [0.963, 3.523, 8.165], [4.81, 7.468, 12.578], [9.379, 7.153, 9.462], [3.023, 9.841, 13.477], [4.908, 1.747, 12.472], [7.173, 8.996, 13.697], [3.98, 5.379, 10.329], [4.771, 5.83, 12.762], [1.705, 2.503, 12.741], [6.573, 4.87, 8.571], [2.074, 9.091, 7.656], [3.554, 8.391, 12.951], [5.389, 1.078, 11.053], [6.64, 10.043, 18.592], [0.61, 8.022, 14.858], [8.453, 9.316, 11.108], [6.244, 4.941, 6.964], [4.938, 7.596, 7.006], [1.471, 7.997, 8.651], [6.199, 8.6, 7.278], [1.042, 6.544, 6.127], [1.518, 5.007, 5.843], [0.704, 3.779, 6.563], [10.059, 8.968, 20.444], [3.091, 2.062, 18.164], [6.609, 6.352, 22.714], [10.109, 3.829, 22.525], [8.032, 0.738, 19.321], [8.359, 5.237, 23.007], [8.355, 9.116, 24.46], [8.443, 10.221, 20.902], [6.609, 3.828, 22.523], [6.677, 6.598, 18.256], [3.109, 6.352, 22.716], [1.349, 10.263, 20.796], [4.858, 5.238, 23.006], [1.357, -0.011, 22.992], [8.362, 6.677, 24.527], [9.961, -0.09, 18.869], [10.108, 1.109, 22.706], [9.087, 9.206, 16.78], [10.092, 2.986, 15.195], [2.196, 7.489, 17.055], [1.192, 2.392, 20.287], [4.856, 9.117, 24.464], [4.859, 6.676, 24.53], [1.034, 5.185, 20.845], [6.606, 9.08, 22.511], [4.857, 3.863, 24.476], [10.109, 6.354, 22.705], [4.856, 1.421, 24.521], [10.109, 9.083, 22.509], [6.609, 7.827, 24.097], [0.429, 6.427, 16.157], [8.167, 1.338, 16.951], [3.109, 9.078, 22.51], [6.882, 3.567, 20.366], [9.02, 3.496, 17.053], [1.483, 4.979, 17.072], [10.247, 6.918, 18.018], [1.358, 5.237, 23.005], [10.109, 7.825, 24.092], [1.359, 3.863, 24.477], [1.358, 1.421, 24.523], [5.351, 1.505, 16.618], [3.109, 7.826, 24.097], [3.108, 1.104, 22.705], [8.592, 2.37, 20.405], [4.885, 0.465, 18.744], [10.109, 2.57, 24.104], [6.608, 2.57, 24.103], [6.149, 1.877, 19.515], [1.322, 1.031, 18.972], [8.357, 3.863, 24.479], [7.583, 4.054, 18.438], [3.107, 3.828, 22.521], [5.384, 4.922, 20.468], [3.02, 4.829, 18.94], [4.857, -0.012, 22.991], [1.354, 6.676, 24.527], [6.608, 1.104, 22.708], [10.226, 3.606, 20.528], [4.873, 5.834, 18.846], [8.358, 1.421, 24.525], [3.007, 8.9, 20.466], [1.272, 7.803, 20.071], [3.902, 7.391, 19.518], [6.028, 1.973, 13.609], [1.357, 9.116, 24.463], [1.348, 6.005, 19.091], [8.358, -0.009, 22.991], [8.78, 7.571, 20.126], [10.432, 2.075, 17.725], [8.519, 6.058, 18.947], [3.108, 2.57, 24.101], [9.152, 5.384, 16.18], [2.788, 9.209, 16.841], [4.586, 9.348, 17.244], [10.078, 4.564, 18.741], [7.428, 3.303, 15.557], [1.25, 4.138, 10.788], [4.533, -0.206, 20.603], [10.354, 9.204, 13.709], [4.642, 4.625, 17.051], [6.794, 8.488, 16.819], [9.805, 0.233, 14.646], [1.486, 9.962, 13.034], [2.461, 3.206, 15.444], [1.255, -0.025, 16.842], [6.654, 1.595, 15.443], [3.134, 9.716, 15.07], [8.079, 5.05, 13.993], [2.808, 10.038, 18.717], [1.03, 5.38, 14.447], [8.38, 4.991, 20.791], [3.848, 0.651, 13.024], [9.864, 0.272, 16.612], [1.021, 3.573, 14.236], [9.79, 8.914, 11.919], [3.048, 3.754, 17.241]]}, "run_times": ["melt and quench of 2 cells with the learned potential PET-MAD, 64 runs (169 atoms): 2,205 to 4,944 s each on 4 vCPUs (AMD EPYC, Intel Xeon).", "r²SCAN relaxation, 128 runs (169 atoms): 111 to 1,099 s each on 16 vCPUs (AMD EPYC, Intel Xeon).", "HSE06 single point, 4 runs (169 atoms): 455 to 618 s each on 16 vCPUs (AMD EPYC)."]}